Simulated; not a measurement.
{"formula": "ZrPO4", "space_group": "Cm", "property": "band gap", "method": {"name": "HSE06, without phonons or spin–orbit coupling, but for the values that name the coupling", "program": "dft", "known_error": "In our tests on crystals other than halides to which it gave 4 to 6 eV, HSE06 missed 14 measured band gaps by 0.4 eV on average, nearly always too narrow, and 28 edges of absorption by as much, either way."}, "notes": ["HSE06's band edges were sought on its k-mesh, at points where the ground state's bands lie at or near their edges, and where its own levels pointed to a narrower gap. So a place that symmetry doesn't fix is usually taken from those bands, and is only rough.", "Coordinates of k are in the reciprocal axes of the conventional cell."], "structure": {"cell": {"a": 8.565, "b": 6.599, "c": 6.185, "beta": 109.15}, "sites": [["Zr", "2a", 0, 0, 0], ["Zr", "2a", 0.4733, 0, 0.2311], ["P", "2a", 0.5508, 0, 0.7903], ["P", "2a", 0.9175, 0, 0.429], ["O", "2a", 0.0234, 0, 0.6782], ["O", "2a", 0.239, 0, 0.1656], ["O", "2a", 0.7348, 0, 0.3938], ["O", "2a", 0.7423, 0, 0.8785], ["O", "4b", -0.0001, 0.3249, 0.943], ["O", "4b", 0.4681, 0.3206, 0.3028]], "relaxed_in": "r²SCAN", "starting_structure": "a calculated one from the Alexandria database"}, "values": {"band_gap_eV": 4.74, "gap_type": "indirect", "valence_top_at": "near k = (0, 0.4, 0.5)", "conduction_bottom_at": "zone-boundary point k = (0.5, 0.5, −0.5)", "least_direct_gap_eV": 4.8, "least_direct_gap_at": "zone-boundary point k = (0.5, 0.5, −0.5)", "band_gap_with_spin_orbit_eV": 4.74}, "ground_state": {"method": "r²SCAN", "program": "dft", "energy_above_hull_meV_per_atom": 101, "band_gap_eV": 3.81, "magnetic_order": "none"}, "notes_on_the_results": {"notes": ["Spin–orbit coupling doesn't change the gap in r²SCAN on this structure, and so is taken not to change HSE06's."]}, "run_times": {"this_property": ["HSE06 single point with band energies (12 atoms, 45 k-points, bands at 8 k-points): 18 s on 16 vCPUs (AMD EPYC).", "r²SCAN+SOC single point with band energies (12 atoms, 60 k-points, with a search for the band edges over many further k-points): 25 s on 16 vCPUs (AMD EPYC).", "Together these used 11 vCPU-minutes.", "Of these, the runs added for a study of the band edges with spin–orbit coupling (methods run: r²SCAN+SOC) used 6.7 vCPU-minutes.", "A calculation may also rest on runs that weren't added for it."]}}